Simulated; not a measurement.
{"material": "amorphous SiO₂/largely crystalline HfO₂ with an oxide layer of 75% P and 25% In", "family": "dipole layers between amorphous silica and largely crystalline hafnia", "design": {"dopant": "P", "codopant": "In", "share": 25}, "added_cations_1e14_per_cm2": {"In": 1.81, "P": 5.44}, "method": "Learned potentials made this structure. NEP89 quenched the two films, and PET-MAD relaxed them, and then, with every mass set to 25 u, melted the middle of the stack at 5000 K, held it at 3200 K for 4.5 ps, cooled it to 1400 K in 9 ps and then to 100 K, and relaxed it. r²SCAN at 500 eV (PAW, Γ point, dipole correction) then relaxed it for up to 12 steps, towards 0.12 eV/Å. Atoms tagged 0 stayed where the potentials put them, and those tagged 2 moved as one body. The undoped stacks' and crystalline oxides' values were calculated beforehand in the DFT code, with the same PAW files. A threshold shift is the vacuum step of a blank, which is the same stack with a layer of HfO₂, less this stack's. In trials with P alone, no chain of bonds joined the silica to the hafnia in 3 of 16 cells. The shift of such a cell is that of two separate faces with the oxide between them, and not of a bonded gate stack.", "check_against_measurements": "This method missed its check: for six elements, differences between mean shifts were 0.32 V off, where 0.25 was allowed and predicting no change gives 0.44. That supports a large change's direction, and not its size. The other quantities are unchecked. No measured shift was compared for In. No measured shift was compared for P.", "limits": "There is no silicon channel, gate metal or fixed charge, and the layer was put at the interface by hand. The potentials have no explicit long-range electrostatics. PET-MAD's energies favour large dipoles more than r²SCAN's do, so it probably exaggerates differences between layers. The slab's free faces can set its gap. The melt's height is fixed by an assumed volume for each oxide, which the added thickness mostly repeats.", "note": "This is one small glass. Its step scatters from glass to glass by 0.6 to 1.2 V, depending on the layer, so only the mean of many is a prediction. A state's shares are as the DFT code divides it among the atoms, and another division would give other shares.", "zero_of_the_shifts": "The blank only adds HfO₂ to HfO₂, which should shift nothing, yet its vacuum step lies 0.26 ± 0.05 V from that of the stack with no layer, for an unknown cause. So the zero of these shifts is unsure by about that much, and those from the blank were mostly more negative than the measured ones.", "threshold_shift_of_all_cells_V": {"mean": -0.354, "standard_error": 0.098, "cells": 124, "mean_from_the_stack_with_no_layer": -0.081}, "r2SCAN": {"vacuum_step_hafnia_less_silica_eV": 2.181, "slab_gap_eV": 1.154, "highest_filled_state_shares": {"O": 0.95, "Si": 0.0, "Hf": 0.05, "P": 0.0, "In": 0.0}, "lowest_empty_state_shares": {"O": 0.54, "Si": 0.46, "Hf": 0.0, "P": 0.0, "In": 0.0}, "threshold_shift_V": -4.01, "largest_force_left_eV_per_angstrom": 0.193, "dopants": {"In": {"effective_coordination_number": 4.45, "oxygen_bond_angstrom": 2.094, "share_of_its_oxygens_on_Si": 0.11, "share_of_its_oxygens_on_Hf": 0.44}, "P": {"effective_coordination_number": 3.9, "oxygen_bond_angstrom": 1.536, "share_of_its_oxygens_on_Si": 0.18, "share_of_its_oxygens_on_Hf": 0.5}}, "Si_O_Si_bridges": 45, "oxygens_on_one_Si": 5, "O_O_bonds": 0}, "structure_from_the_learned_potentials": {"cell_angstrom": [10.5, 10.5, 30.0], "elements": "O O Si O O Si O O O O Si Si O Si O O Si Si Si O Si O O O Si Si O O O O Si Si O O O O Si O O O O O Si O Si Si O Si O O O O Si O O O O O O O O Si O Si Si Si O O Si O O O O O Hf O O O O O O Hf Hf Hf Hf O Hf Hf O O O O O O O Hf O Hf O O O O O O Hf O Hf Hf O O Hf O Hf O O O O O Hf Hf Hf O O Hf O O O Hf O O O Hf Hf O O Hf O O O O Hf Hf O O O P O O O O P O P O In P In O P O O P O O O O O O O O", "tags": "10011100110111100111001010010100011010000001010000110001011001111111010121122121211112211111222221211221122211222122111111112222111221221211222211111111111111111111111111", "positions_angstrom": [[8.802, 3.633, 9.655], [4.109, 6.675, 7.431], [1.584, 4.051, 7.954], [9.1, 8.516, 11.722], [7.291, 5.127, 11.206], [1.893, 3.595, 11.099], [2.352, 7.379, 5.678], [8.678, 5.124, 7.571], [3.31, 2.953, 11.587], [9.45, 0.712, 11.038], [1.629, 8.667, 6.398], [8.776, 4.509, 11.023], [0.404, 6.935, 12.951], [1.964, 8.523, 9.613], [7.49, 0.047, 12.513], [1.655, 8.47, 8.024], [7.398, 9.168, 8.487], [4.004, 7.261, 11.581], [8.46, 9.972, 11.346], [4.274, 5.474, 15.809], [3.836, 0.393, 6.256], [2.869, 3.189, 7.486], [4.884, 8.402, 12.398], [0.127, 3.354, 7.79], [1.678, 5.964, 13.195], [7.943, 5.652, 6.207], [7.91, 9.407, 5.387], [0.743, 7.969, 10.466], [6.96, 10.434, 7.567], [2.951, 6.803, 12.683], [5.672, 6.67, 7.851], [6.789, 10.482, 5.946], [5.194, 10.15, 5.706], [2.325, 10.164, 9.786], [3.33, 7.86, 10.207], [5.534, 3.272, 6.612], [10.178, 7.323, 11.545], [0.074, 8.82, 5.91], [6.182, 8.06, 8.546], [6.534, 6.389, 6.519], [7.602, 4.289, 5.335], [2.514, 9.981, 6.004], [3.943, 3.288, 6.257], [4.608, 1.015, 10.408], [9.007, 8.393, 6.113], [6.511, 0.87, 13.482], [3.984, 0.674, 7.861], [2.973, 6.073, 6.425], [8.116, 2.613, 7.238], [3.692, 1.853, 5.502], [0.853, 2.38, 11.091], [1.888, 4.234, 9.588], [9.042, 3.619, 8.086], [3.614, 4.779, 5.602], [7.008, 1.477, 5.302], [4.885, 5.998, 11.156], [8.846, 6.849, 5.56], [1.524, 4.67, 12.247], [9.156, 3.348, 12.094], [8.65, 8.45, 7.711], [5.913, 5.393, 8.819], [3.608, 0.447, 9.365], [10.335, 1.388, 13.409], [10.05, 1.937, 11.972], [4.781, 2.384, 11.354], [5.912, 5.017, 10.392], [9.67, 5.881, 10.961], [5.518, 3.45, 10.418], [7.038, 2.917, 6.072], [7.633, 9.686, 9.974], [1.665, 5.462, 7.176], [5.663, 1.982, 12.632], [0.336, 5.993, 24.692], [9.669, 4.516, 18.858], [0.274, 4.464, 20.521], [7.976, 7.734, 22.683], [5.256, 0.739, 22.878], [2.139, 1.113, 20.25], [8.02, 2.482, 24.638], [2.558, 2.191, 17.589], [0.33, 2.493, 24.697], [3.015, 9.775, 19.291], [10.342, 7.784, 20.51], [5.816, 4.865, 17.283], [3.081, 5.824, 19.292], [0.329, 9.496, 24.698], [6.728, 4.234, 24.265], [5.473, 7.531, 20.235], [7.692, 8.265, 16.534], [9.904, 7.133, 16.163], [2.597, 7.371, 16.318], [9.047, 7.835, 18.942], [7.976, 4.231, 22.68], [8.02, 9.479, 24.643], [5.255, 4.239, 22.875], [1.478, 7.744, 24.269], [0.005, 0.741, 22.881], [0.179, 0.56, 20.201], [2.726, 7.75, 22.682], [9.609, 5.983, 21.143], [0.24, 2.227, 18.575], [7.976, 0.73, 22.685], [5.255, 7.742, 22.877], [7.432, 5.449, 16.505], [3.349, 2.489, 19.454], [0.003, 7.743, 22.882], [4.14, 2.489, 23.164], [6.726, 7.734, 24.268], [8.881, 0.602, 19.069], [4.542, 4.129, 18.972], [1.476, 0.744, 24.272], [8.025, 5.978, 24.638], [9.391, 2.488, 23.166], [5.351, 6.486, 18.467], [5.579, 2.487, 24.692], [2.771, 9.495, 24.642], [4.628, 2.485, 21.09], [9.839, 2.565, 20.878], [5.994, 4.257, 20.555], [7.964, 9.55, 18.216], [8.571, 2.714, 18.992], [7.038, 2.261, 20.331], [1.274, 9.201, 20.16], [5.784, 0.643, 20.664], [2.727, 4.242, 22.679], [2.776, 5.994, 24.633], [2.774, 2.497, 24.641], [9.393, 5.988, 23.166], [6.59, 9.339, 19.703], [3.503, 7.839, 19.343], [2.138, 4.029, 19.972], [9.389, 9.49, 23.169], [6.725, 0.734, 24.269], [4.4, 9.543, 21.024], [5.583, 5.987, 24.689], [4.143, 5.99, 23.16], [4.223, 5.872, 20.978], [0.005, 4.238, 22.881], [7.098, 4.197, 18.825], [9.531, 9.569, 21.094], [1.481, 4.241, 24.267], [4.139, 9.491, 23.168], [5.578, 9.487, 24.696], [2.726, 0.748, 22.686], [5.45, 10.256, 14.0], [4.263, 9.442, 13.436], [7.204, 1.499, 14.808], [1.214, 6.362, 19.85], [1.941, 5.544, 14.765], [1.24, 0.106, 18.114], [9.107, 8.416, 15.914], [9.624, 9.646, 16.772], [2.889, 8.862, 15.918], [1.691, 9.444, 15.258], [10.489, 0.133, 14.954], [1.167, 1.552, 17.533], [8.895, 6.088, 17.716], [2.298, 5.229, 17.318], [6.972, 1.787, 16.394], [3.483, 9.529, 17.11], [0.628, 1.671, 16.13], [2.826, 5.824, 16.043], [3.163, 10.204, 12.843], [4.544, 0.784, 19.118], [6.781, 0.427, 17.069], [9.235, 8.958, 14.484], [6.699, 6.09, 20.787], [5.832, 2.783, 16.523], [8.267, 2.394, 16.948], [3.95, 8.592, 14.738]]}, "structure_after_r2SCAN": {"cell_angstrom": [10.5, 10.5, 30.0], "elements": "O O Si O O Si O O O O Si Si O Si O O Si Si Si O Si O O O Si Si O O O O Si Si O O O O Si O O O O O Si O Si Si O Si O O O O Si O O O O O O O O Si O Si Si Si O O Si O O O O O Hf O O O O O O Hf Hf Hf Hf O Hf Hf O O O O O O O Hf O Hf O O O O O O Hf O Hf Hf O O Hf O Hf O O O O O Hf Hf Hf O O Hf O O O Hf O O O Hf Hf O O Hf O O O O Hf Hf O O O P O O O O P O P O In P In O P O O P O O O O O O O O", "tags": "10011100110111100111001010010100011010000001010000110001011001111111010121122121211112211111222221211221122211222122111111112222111221221211222211111111111111111111111111", "positions_angstrom": [[8.769, 3.695, 9.641], [4.109, 6.675, 7.431], [1.584, 4.051, 7.954], [9.026, 8.679, 11.69], [7.187, 5.08, 11.229], [1.783, 3.628, 11.061], [2.352, 7.379, 5.678], [8.678, 5.124, 7.571], [3.199, 3.088, 11.622], [9.287, 0.859, 10.833], [1.629, 8.667, 6.398], [8.704, 4.57, 11.02], [0.258, 7.043, 12.867], [1.882, 8.558, 9.619], [7.385, 0.227, 12.424], [1.655, 8.47, 8.024], [7.398, 9.168, 8.487], [3.889, 7.226, 11.56], [8.367, 10.116, 11.304], [3.793, 5.689, 15.666], [3.836, 0.393, 6.256], [2.869, 3.189, 7.486], [4.814, 8.333, 12.335], [0.127, 3.354, 7.79], [1.454, 5.983, 13.078], [7.943, 5.652, 6.207], [7.91, 9.407, 5.387], [0.606, 8.027, 10.385], [6.96, 10.434, 7.567], [2.802, 6.739, 12.614], [5.672, 6.67, 7.851], [6.789, 10.482, 5.946], [5.194, 10.15, 5.706], [2.221, 10.198, 9.726], [3.224, 7.864, 10.195], [5.534, 3.272, 6.612], [10.028, 7.441, 11.487], [0.074, 8.82, 5.91], [6.182, 8.06, 8.546], [6.534, 6.389, 6.519], [7.602, 4.289, 5.335], [2.514, 9.981, 6.004], [3.943, 3.288, 6.257], [4.461, 1.127, 10.375], [9.007, 8.393, 6.113], [6.361, 0.943, 13.431], [3.984, 0.674, 7.861], [2.973, 6.073, 6.425], [8.116, 2.613, 7.238], [3.692, 1.853, 5.502], [0.793, 2.38, 10.99], [1.876, 4.261, 9.552], [9.042, 3.619, 8.086], [3.614, 4.779, 5.602], [7.008, 1.477, 5.302], [4.771, 5.985, 11.09], [8.846, 6.849, 5.56], [1.257, 4.738, 12.081], [9.154, 3.414, 12.057], [8.65, 8.45, 7.711], [5.913, 5.393, 8.819], [3.516, 0.476, 9.352], [10.196, 1.215, 13.205], [9.967, 1.96, 11.867], [4.635, 2.458, 11.348], [5.831, 5.009, 10.389], [9.479, 6.013, 10.896], [5.383, 3.468, 10.358], [7.038, 2.917, 6.072], [7.541, 9.709, 9.959], [1.665, 5.462, 7.176], [5.5, 2.056, 12.61], [-0.506, 6.209, 24.455], [9.193, 4.627, 18.701], [-0.3, 4.717, 20.428], [7.134, 7.95, 22.446], [4.414, 0.955, 22.641], [1.493, 1.253, 19.913], [7.178, 2.698, 24.401], [1.877, 2.743, 17.326], [-0.512, 2.709, 24.46], [2.347, 9.992, 18.949], [9.7, 7.994, 20.321], [5.259, 5.094, 17.168], [2.455, 6.039, 19.113], [-0.513, 9.712, 24.462], [5.886, 4.45, 24.028], [4.776, 7.777, 20.08], [7.141, 8.561, 16.368], [9.322, 7.274, 16.154], [1.968, 7.534, 15.73], [8.352, 7.993, 18.815], [7.134, 4.447, 22.443], [7.178, 9.695, 24.407], [4.413, 4.455, 22.638], [0.636, 7.96, 24.032], [-0.837, 0.957, 22.644], [-0.499, 0.806, 20.19], [1.884, 7.966, 22.446], [8.903, 6.192, 20.906], [-0.366, 2.151, 18.376], [7.134, 0.946, 22.448], [4.413, 7.958, 22.64], [6.841, 5.702, 16.343], [2.718, 2.709, 19.193], [-0.839, 7.959, 22.646], [3.298, 2.705, 22.927], [5.884, 7.95, 24.031], [8.223, 0.8, 19.018], [3.979, 4.311, 18.786], [0.634, 0.96, 24.036], [7.183, 6.194, 24.401], [8.549, 2.704, 22.93], [4.678, 6.703, 18.3], [4.737, 2.703, 24.455], [1.929, 9.711, 24.406], [3.915, 2.685, 20.879], [9.195, 2.791, 20.7], [5.358, 4.474, 20.437], [7.353, 9.752, 18.128], [7.978, 2.917, 18.889], [6.342, 2.483, 20.122], [0.469, 9.484, 19.628], [5.059, 0.864, 20.467], [1.885, 4.458, 22.442], [1.934, 6.21, 24.396], [1.932, 2.713, 24.404], [8.551, 6.204, 22.929], [5.92, 9.55, 19.538], [2.803, 8.048, 19.166], [1.512, 4.226, 19.748], [8.547, 9.706, 22.933], [5.883, 0.95, 24.033], [3.684, 9.777, 20.794], [4.741, 6.203, 24.452], [3.301, 6.206, 22.924], [3.536, 6.079, 20.792], [-0.837, 4.454, 22.644], [6.577, 4.505, 18.722], [8.863, 9.745, 20.91], [0.639, 4.457, 24.03], [3.297, 9.707, 22.931], [4.736, 9.703, 24.459], [1.884, 0.964, 22.449], [5.361, 10.244, 13.867], [4.179, 9.468, 13.258], [6.944, 1.636, 14.749], [0.598, 6.558, 19.769], [1.55, 5.435, 14.598], [1.123, 0.381, 17.399], [8.607, 8.594, 15.88], [9.165, 9.794, 16.758], [2.556, 8.998, 15.602], [1.529, 9.787, 14.863], [10.155, 0.22, 14.982], [0.642, 1.834, 17.234], [8.264, 6.191, 17.674], [1.748, 5.561, 17.144], [6.512, 2.018, 16.278], [3.175, 9.438, 16.872], [-0.022, 2.015, 15.875], [2.337, 5.999, 15.848], [3.202, 10.246, 12.494], [3.893, 1.004, 18.849], [6.256, 0.683, 16.968], [8.854, 9.109, 14.45], [5.989, 6.325, 20.616], [5.361, 3.001, 16.263], [7.762, 2.658, 16.862], [3.706, 8.676, 14.518]]}, "run_times": ["melt and quench of 2 cells with the learned potential PET-MAD, 64 runs (170 atoms): 2,141 to 4,055 s each on 4 vCPUs (AMD EPYC, Intel Xeon).", "r²SCAN relaxation, 128 runs (170 atoms): 120 to 1,456 s each on 16 vCPUs (AMD EPYC, Intel Xeon).", "HSE06 single point, 4 runs (170 atoms): 403 to 1,291 s each on 16 vCPUs (AMD EPYC, Intel Xeon)."]}